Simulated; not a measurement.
{"formula": "MoCr22C6", "space_group": "Fm-3m", "property": "electric field gradients and quadrupole couplings", "method": {"name": "r²SCAN", "program": "dft", "known_error": "In our tests on 74 crystals, none a known magnet or with a U, 83 quadrupole couplings lay typically 10% from the measured ones, but small ones can be far off, and in four salts with nearly degenerate d orbitals Fe's Mössbauer splittings were mostly 1.6 to 3 times too large."}, "notes": ["The gradients are for atoms at rest. Vzz is the tensor's principal value of largest size. A coupling is the size of eQVzz/h, for the isotope's tabulated quadrupole moment Q (Stone, IAEA, INDC(NDS)-0833, 2021). A site's number counts its element's sites in the structure's order.", "The remaining notes are on the crystal's structure and ground state.", "r²SCAN puts the magnetic metals Cr, Fe and Co too low in energy beside many of their compounds, so one that has been made can seem unstable, most of all where that element is among its competing phases.", "r²SCAN can give a metal moments that are too large, or that the real one lacks, and can choose the wrong order."], "caution": "Some of these results are doubtful; see the notes after them.", "structure": {"cell": {"a": 10.717}, "sites": [["Mo", "4a", 0, 0, 0], ["Cr", "8c", 0.25, 0.25, 0.25], ["Cr", "32f", 0.3826, 0.3826, 0.3826], ["Cr", "48h", 0, 0.1716, 0.1716], ["C", "24e", 0.2729, 0, 0]], "relaxed_in": "r²SCAN", "starting_structure": "a calculated one from the Materials Project"}, "values": {"sites": {"Mo": {"Vzz_1e21_V_per_m2": 1.6, "asymmetry": 0.9, "isotope": "95Mo", "quadrupole_coupling_size_MHz": 0.85, "highest_NQR_line_MHz": 0.229}, "Cr1": {"Vzz_1e21_V_per_m2": 0.24, "asymmetry": 0.99, "isotope": "53Cr", "quadrupole_coupling_size_MHz": 0.856, "highest_NQR_line_MHz": 0.493}, "Cr2": {"Vzz_1e21_V_per_m2": 2.13, "asymmetry": 0.23, "isotope": "53Cr", "quadrupole_coupling_size_MHz": 7.72, "highest_NQR_line_MHz": 3.89}, "Cr3": {"Vzz_1e21_V_per_m2": -1.72, "asymmetry": 0.6, "isotope": "53Cr", "quadrupole_coupling_size_MHz": 6.24, "highest_NQR_line_MHz": 3.3}, "C": {"Vzz_1e21_V_per_m2": 0.64, "asymmetry": 0.31}}}, "ground_state": {"method": "r²SCAN", "program": "dft", "energy_above_hull_meV_per_atom": 128, "magnetic_order": "antiferromagnetic"}, "notes_on_the_results": {"notes": ["By Löwdin's projections, Cr1's d orbitals hold 5.02 electrons, and dxy + dx²−y² − (dxz + dyz)/2 − dz² is 0.00, with z along the axis of Vzz; Cr2's d orbitals hold 5.08 electrons, and dxy + dx²−y² − (dxz + dyz)/2 − dz² is −0.12, with z along the axis of Vzz; Cr3's d orbitals hold 5.15 electrons, and dxy + dx²−y² − (dxz + dyz)/2 − dz² is +0.09, with z along the axis of Vzz. These counts move charge from anions to cations, so they compare only between sites with like neighbours, and to about 0.03 electron. A positive imbalance makes Vzz more positive, but uneven p orbitals, which aren't counted, often outweigh it.", "The structure's symmetry would allow no gradient at Cr1, but the magnetic order, or a distortion too slight to be shown, breaks that symmetry.", "At Mo and C, a coarser mesh of k-points may change the gradient by up to a quarter, or by 0.04 × 10²¹ V/m² where it is small.", "The gradients are those of the magnetic state, whose order, uneven filling of the orbitals or slight distortion can give a site a gradient or an asymmetry that the structure's symmetry forbids. Where it makes a site's atoms differ, the largest is given. Vzz runs from +1.63 to +2.13 at Cr2, from ±0.74 to 1.72 at Cr3 and from +0.53 to +0.64 at C. An NQR line leaves out the hyperfine field of that order, which would split it.", "Where the asymmetry is near 1, Vzz's sign and axis say little.", "The remaining notes are on the crystal's structure and ground state.", "In its magnetic order, a distortion strains the crystal by up to 0.5% and shifts atoms by up to 0.04 Å, which is averaged out in the structure that is given."]}, "run_times": {"this_property": ["r²SCAN single point with electric field gradients, 2 runs (29 atoms, spin-polarised): 12 min (6×6×6 k-mesh) and 46 min (7×7×7 k-mesh) on 16 vCPUs (AMD EPYC).", "r²SCAN single point (29 atoms, 7×7×7 k-mesh, spin-polarised): 43 min on 16 vCPUs (AMD EPYC).", "Together these used 27 vCPU-hours."]}}